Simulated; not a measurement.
{"formula": "Nd3WO6(BO3)", "space_group": "P6_3", "property": "infrared spectrum", "method": {"name": "r²SCAN, from the harmonic vibrations at Γ and the Born charges", "program": "our DFT code", "known_error": "In our tests of r²SCAN on 200 measured infrared and Raman lines of 41 crystals, half of the frequencies were within 1.6% and nine in ten within 7%, soft ones worst, but no intensity was compared with a measurement; none of those tests used our PAW files with 4f in the core."}, "notes": ["By symmetry, the optical modes are 14E2, seen in Raman spectra alone; 13A + 13E1, seen in both Raman and infrared spectra; and 14B, seen in neither.", "Only a few kinds of bond are examined in naming a mode's motion, so it may also stretch others.", "The lines are at their harmonic, transverse frequencies. Stability away from Γ wasn't calculated. Intensities are areas, averaged over directions and for a mole of the formula as it's written. A relative one has the largest as 100, and is null where symmetry forbids the line. Brackets give the direction of the field that is absorbed. Only the main shares of the kinetic energy are given.", "The values leave out spin–orbit coupling.", "The remaining notes are on the crystal's structure and ground state.", "Nd is calculated as trivalent, with its 4f electrons held in the core, so their moment and levels are left out. Its PAW file is pslibrary's, regenerated with an added f projector that was set by agreement with VASP.", "The gap in r²SCAN is usually too narrow, but the 4f levels that are left out, above all Pr's and Tb's, can really lie inside a wide gap, and make the real one narrower still.", "The ground state's values with spin–orbit coupling are our DFT code's without it, plus the changes that VASP finds in r²SCAN, since our DFT code can't add it with our PAW files that hold 4f electrons in the core."], "caution": "Some of these results are doubtful; see the notes after them.", "values": {"infrared_active_lines": 26, "strongest_line_cm-1": 1314, "its_intensity_km_per_mol": 2404, "total_intensity_km_per_mol": 13322, "highest_polar_longitudinal_frequency_cm-1": 1349, "lines": [{"frequency_cm-1": 84, "symmetry": "A (∥ c)", "relative_intensity": 0, "raman_active": true, "kinetic_energy": "Nd 57%, O 39%"}, {"frequency_cm-1": 94, "symmetry": "B", "relative_intensity": null, "raman_active": false, "kinetic_energy": "W 54%, O 35%"}, {"frequency_cm-1": 99, "symmetry": "E1 (⊥ c)", "relative_intensity": 0, "raman_active": true, "kinetic_energy": "Nd 73%, O 21%"}, {"frequency_cm-1": 102, "symmetry": "E2", "relative_intensity": null, "raman_active": true, "kinetic_energy": "Nd 67%, W 29%"}, {"frequency_cm-1": 112, "symmetry": "E2", "relative_intensity": null, "raman_active": true, "kinetic_energy": "Nd 68%, O 16%, W 15%"}, {"frequency_cm-1": 113, "symmetry": "B", "relative_intensity": null, "raman_active": false, "kinetic_energy": "Nd 93%"}, {"frequency_cm-1": 119, "symmetry": "B", "relative_intensity": null, "raman_active": false, "kinetic_energy": "Nd 54%, O 43%"}, {"frequency_cm-1": 129, "symmetry": "E1 (⊥ c)", "relative_intensity": 3, "raman_active": true, "kinetic_energy": "Nd 93%"}, {"frequency_cm-1": 130, "symmetry": "A (∥ c)", "relative_intensity": 6, "raman_active": true, "kinetic_energy": "Nd 63%, O 26%"}, {"frequency_cm-1": 140, "symmetry": "E2", "relative_intensity": null, "raman_active": true, "kinetic_energy": "Nd 83%"}, {"frequency_cm-1": 160, "symmetry": "E1 (⊥ c)", "relative_intensity": 13, "raman_active": true, "kinetic_energy": "Nd 42%, W 31%, O 27%"}, {"frequency_cm-1": 167, "symmetry": "A (∥ c)", "relative_intensity": 10, "raman_active": true, "kinetic_energy": "O 64%, Nd 26%"}, {"frequency_cm-1": 177, "symmetry": "E2", "relative_intensity": null, "raman_active": true, "kinetic_energy": "Nd 58%, O 27%"}, {"frequency_cm-1": 189, "symmetry": "A (∥ c)", "relative_intensity": 3, "raman_active": true, "kinetic_energy": "Nd 49%, W 26%, O 23%"}, {"frequency_cm-1": 194, "symmetry": "B", "relative_intensity": null, "raman_active": false, "kinetic_energy": "Nd 92%"}, {"frequency_cm-1": 210, "symmetry": "E2", "relative_intensity": null, "raman_active": true, "kinetic_energy": "O 68%, Nd 15%"}, {"frequency_cm-1": 211, "symmetry": "E1 (⊥ c)", "relative_intensity": 26, "raman_active": true, "kinetic_energy": "O 73%, Nd 15%"}, {"frequency_cm-1": 228, "symmetry": "A (∥ c)", "relative_intensity": 0, "raman_active": true, "kinetic_energy": "O 49%, Nd 37%"}, {"frequency_cm-1": 247, "symmetry": "E2", "relative_intensity": null, "raman_active": true, "kinetic_energy": "O 83%", "motion": "shifts BO₃ groups"}, {"frequency_cm-1": 249, "symmetry": "A (∥ c)", "relative_intensity": 15, "raman_active": true, "kinetic_energy": "O 85%"}, {"frequency_cm-1": 250, "symmetry": "E1 (⊥ c)", "relative_intensity": 3, "raman_active": true, "kinetic_energy": "O 81%"}, {"frequency_cm-1": 251, "symmetry": "B", "relative_intensity": null, "raman_active": false, "kinetic_energy": "O 43%, Nd 37%, W 20%"}, {"frequency_cm-1": 261, "symmetry": "B", "relative_intensity": null, "raman_active": false, "kinetic_energy": "O 96%"}, {"frequency_cm-1": 289, "symmetry": "E1 (⊥ c)", "relative_intensity": 42, "raman_active": true, "kinetic_energy": "O 85%"}, {"frequency_cm-1": 289, "symmetry": "B", "relative_intensity": null, "raman_active": false, "kinetic_energy": "O 92%"}, {"frequency_cm-1": 299, "symmetry": "A (∥ c)", "relative_intensity": 1, "raman_active": true, "kinetic_energy": "O 92%"}, {"frequency_cm-1": 300, "symmetry": "E2", "relative_intensity": null, "raman_active": true, "kinetic_energy": "O 93%"}, {"frequency_cm-1": 304, "symmetry": "E1 (⊥ c)", "relative_intensity": 11, "raman_active": true, "kinetic_energy": "O 94%"}, {"frequency_cm-1": 344, "symmetry": "B", "relative_intensity": null, "raman_active": false, "kinetic_energy": "O 80%, B 18%", "motion": "shifts BO₃ groups"}, {"frequency_cm-1": 349, "symmetry": "E2", "relative_intensity": null, "raman_active": true, "kinetic_energy": "O 98%", "motion": "turns BO₃ groups"}, {"frequency_cm-1": 386, "symmetry": "A (∥ c)", "relative_intensity": 80, "raman_active": true, "kinetic_energy": "O 86%"}, {"frequency_cm-1": 392, "symmetry": "B", "relative_intensity": null, "raman_active": false, "kinetic_energy": "O 86%"}, {"frequency_cm-1": 397, "symmetry": "E1 (⊥ c)", "relative_intensity": 84, "raman_active": true, "kinetic_energy": "O 89%"}, {"frequency_cm-1": 431, "symmetry": "E2", "relative_intensity": null, "raman_active": true, "kinetic_energy": "O 95%"}, {"frequency_cm-1": 489, "symmetry": "E1 (⊥ c)", "relative_intensity": 20, "raman_active": true, "kinetic_energy": "O 97%"}, {"frequency_cm-1": 489, "symmetry": "E2", "relative_intensity": null, "raman_active": true, "kinetic_energy": "O 95%", "motion": "stretches W–O"}, {"frequency_cm-1": 540, "symmetry": "A (∥ c)", "relative_intensity": 10, "raman_active": true, "kinetic_energy": "O 99%"}, {"frequency_cm-1": 547, "symmetry": "E2", "relative_intensity": null, "raman_active": true, "kinetic_energy": "O 99%"}, {"frequency_cm-1": 555, "symmetry": "E1 (⊥ c)", "relative_intensity": 0, "raman_active": true, "kinetic_energy": "O 99%"}, {"frequency_cm-1": 561, "symmetry": "A (∥ c)", "relative_intensity": 20, "raman_active": true, "kinetic_energy": "O 98%", "motion": "stretches W–O"}, {"frequency_cm-1": 564, "symmetry": "B", "relative_intensity": null, "raman_active": false, "kinetic_energy": "O 97%", "motion": "stretches W–O"}, {"frequency_cm-1": 592, "symmetry": "B", "relative_intensity": null, "raman_active": false, "kinetic_energy": "O 98%"}, {"frequency_cm-1": 595, "symmetry": "E2", "relative_intensity": null, "raman_active": true, "kinetic_energy": "O 93%", "motion": "bends BO₃ groups"}, {"frequency_cm-1": 609, "symmetry": "E1 (⊥ c)", "relative_intensity": 12, "raman_active": true, "kinetic_energy": "O 92%", "motion": "bends BO₃ groups"}, {"frequency_cm-1": 671, "symmetry": "E2", "relative_intensity": null, "raman_active": true, "kinetic_energy": "O 93%", "motion": "stretches W–O"}, {"frequency_cm-1": 683, "symmetry": "E1 (⊥ c)", "relative_intensity": 69, "raman_active": true, "kinetic_energy": "O 95%", "motion": "stretches W–O"}, {"frequency_cm-1": 684, "symmetry": "A (∥ c)", "relative_intensity": 12, "raman_active": true, "kinetic_energy": "B 79%, O 21%", "motion": "bends BO₃ groups"}, {"frequency_cm-1": 783, "symmetry": "B", "relative_intensity": null, "raman_active": false, "kinetic_energy": "B 79%, O 21%", "motion": "bends BO₃ groups"}, {"frequency_cm-1": 819, "symmetry": "B", "relative_intensity": null, "raman_active": false, "kinetic_energy": "O 99%", "motion": "stretches W–O"}, {"frequency_cm-1": 825, "symmetry": "A (∥ c)", "relative_intensity": 10, "raman_active": true, "kinetic_energy": "O 99%", "motion": "stretches W–O"}, {"frequency_cm-1": 932, "symmetry": "B", "relative_intensity": null, "raman_active": false, "kinetic_energy": "O 100%", "motion": "stretches B–O symmetrically"}, {"frequency_cm-1": 942, "symmetry": "A (∥ c)", "relative_intensity": 0, "raman_active": true, "kinetic_energy": "O 100%", "motion": "stretches B–O symmetrically"}, {"frequency_cm-1": 1262, "symmetry": "E2", "relative_intensity": null, "raman_active": true, "kinetic_energy": "B 73%, O 27%", "motion": "stretches B–O antisymmetrically"}, {"frequency_cm-1": 1314, "symmetry": "E1 (⊥ c)", "relative_intensity": 100, "raman_active": true, "kinetic_energy": "B 74%, O 26%", "motion": "stretches B–O antisymmetrically"}]}, "structure": {"cell": {"a": 8.709, "c": 5.532}, "sites": [["Nd", "6c", 0.0841, 0.3589, 0], ["W", "2b", "1/3", "2/3", 0.4588], ["B", "2a", 0, 0, 0.3425], ["O", "6c", 0.046, 0.1755, 0.3505], ["O", "6c", 0.1389, 0.621, 0.2329], ["O", "6c", 0.2003, 0.7288, 0.6615]], "relaxed_in": "r²SCAN", "starting_structure": "a calculated one from the Materials Project"}, "ground_state": {"method": "r²SCAN", "program": "our DFT code", "energy_above_hull_meV_per_atom": 0, "magnetic_order_without_4f_moments": "none"}, "notes_on_the_results": {"notes": ["The second strongest line, at 397 cm⁻¹, is 84% as strong as the strongest, so a small error could make them change places.", "The Born charges, as means over directions and each element's atoms, are 4.09 for Nd, 6.34 for W, 2.18 for B and −2.31 for O. A line's dipole needn't follow from the mean Born charges, since their principal values run from 0.83 to 2.86 for B and from −4.10 to −1.05 for O."]}, "run_times": {"this_property": ["Our DFT code, r²SCAN DFPT Γ-point phonons, permittivity and Born charges with their ground state (28 atoms, 36 k-points, 4×4×4 k-mesh for the field's response in a reduced basis): 20 min on 16 vCPUs (Intel Xeon)."]}}